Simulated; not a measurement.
{"formula": "Ga2TeS2", "space_group": "Cc", "property": "spin–orbit splittings at the band edges", "method": {"name": "r²SCAN with spin–orbit coupling", "program": "dft", "known_error": "In our tests on 11 semiconductors with no atom heavier than tellurium, r²SCAN's split-off energies were typically 5% under the measured ones (in Carrier and Wei, arXiv:cond-mat/0403409), while its gaps are usually too narrow, and its spin splittings have had only one test against measurement (Sakano et al., arXiv:1205.3005)."}, "notes": ["The bands, and so the gap, were made self-consistent with spin–orbit coupling, with no atom moved.", "Coordinates of k are in the reciprocal axes of the conventional cell."], "caution": "The crystal's structure or ground state is in some doubt; see the notes after the results.", "structure": {"cell": {"a": 11.749, "b": 6.976, "c": 7.102, "beta": 120.39}, "sites": [["Ga", "4a", 0, 0.073, 0], ["Ga", "4a", 0.1628, 0.4174, 0.4807], ["Te", "4a", 0.218, 0.1032, 0.6861], ["S", "4a", 0.0417, 0.402, 0.1004], ["S", "4a", 0.369, 0.4304, 0.1209]], "relaxed_in": "r²SCAN", "starting_structure": "a calculated one from the Open Quantum Materials Database"}, "values": {"r²SCAN_gap_without_the_coupling_eV": 0.96, "r²SCAN_gap_with_the_coupling_eV": 0.92, "valence_top_at": "near k = (0.01, 0.25, 0)", "conduction_bottom_at": "near k = (0.03, 0, −0.02)", "valence_spin_splitting_meV": 65, "conduction_spin_splitting_meV": 30, "conduction_spin_splitting_coefficient_α_eV_Å": 0.75}, "ground_state": {"method": "r²SCAN", "program": "dft", "energy_above_hull_meV_per_atom": 76, "magnetic_order": "none"}, "notes_on_the_results": {"notes": ["Without the coupling, neither edge is a threefold level that lies clear of the other bands, so no split-off energy is given.", "Spins at the valence edge: the band's two branches lie 65 meV apart, with their spins along [1 0 −3]. The edge is a valley away from the k-points at which time reversal makes them meet, so it has no linear coefficient. Of such points the band comes nearest to the edge at Γ, 57 meV lower, near which its branches part by 2αk, with α of 0.55 eV Å roughly along [0 0 1], 0.22 along [0 1 0], and next to nothing at right angles to both.", "Spins at the conduction edge: the band's two branches lie 30 meV apart. The edge lies 0.021 Å⁻¹ from Γ, where time reversal makes them meet, and 7.0 meV lower than the band there. Near Γ they part by 2αk, with a linear coefficient α of 0.75 eV Å roughly along [1 0 −3], 0.39 along [0 1 0], and next to nothing at right angles to both. The spins circle round the point at right angles to k, in Rashba's pattern. Their component along any one axis makes up at most 79% of their squared length, with each direction of k weighted by its splitting squared. Rashba's pattern makes up 86% of the spins' squared length, with the same weights.", "The remaining notes are on the crystal's structure and ground state.", "The crystal lies 76 meV per atom above another structure of this formula, one from the Materials Project in space group I4_1md.", "Without spin–orbit coupling, a narrow gap in r²SCAN of a compound of Sb, Te, Hg or Tl can be too wide as well as too narrow."]}, "run_times": {"this_property": ["r²SCAN+SOC single point with band energies (10 atoms, 60 k-points, with a search for the band edges over many further k-points): 45 s on 16 vCPUs (AMD EPYC)."]}}